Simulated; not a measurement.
{"formula": "Cs2CePmSe4", "space_group": "P2/m", "property": "effective masses", "method": {"name": "r²SCAN+rVV10 without spin–orbit coupling or phonons, as the bare bands' conductivity masses, averaged over each edge's carriers at 300 K", "program": "Our DFT code and BoltzTraP2 26.3.1", "known_error": "We have no test on magnets or on bands as narrow as its holes', whose masses depend strongly on the functional, and whose real carriers often hop as small polarons."}, "notes": ["A carrier's mass is the harmonic mean over directions.", "The distance to the next band is the least at one k-point, among the states within 0.1 eV of the edge.", "Real 4f levels, which are left out, can lie within the gap, and then take the place of a band edge.", "The moments are held in their order, which a real crystal may have lost at 300 K. Another order, even of nearly the same energy, can halve or double a heavy mass.", "Values are capped at 50 mₑ. A heavier mass is only rough, and the interpolation's noise can make it far too light.", "The remaining notes are on the crystal's structure and ground state.", "Pm is calculated as trivalent, with its 4f electrons held in the core, so their moment and levels are left out. Its PAW file is pslibrary's, regenerated with an added f projector that was set by agreement with VASP.", "r²SCAN leaves the 4f electron of trivalent Ce at the Fermi level, which can make an insulator a metal. A partly filled 4f shell has several states in r²SCAN, and a calculation can end in one that is up to 0.1 eV per atom above the lowest.", "r²SCAN+rVV10 can choose the wrong magnetic order, or give one to a crystal that really has none."], "caution": "Some of these results are doubtful; see the notes after them.", "structure": {"cell": {"a": 7.557, "b": 4.363, "c": 8.698, "beta": 106.82}, "sites": [["Cs", "1a", 0, 0, 0], ["Cs", "1e", 0.5, 0.5, 0], ["Ce", "1f", 0, 0.5, 0.5], ["Pm", "1g", 0.5, 0, 0.5], ["Se", "2m", 0.2337, 0, 0.6916], ["Se", "2n", 0.2726, 0.5, 0.309]], "relaxed_in": "r²SCAN+rVV10", "starting_structure": "a calculated one from the Alexandria database"}, "values": {"electron_mass_mₑ": 0.62, "electron_masses_by_direction_mₑ": {"along b": 0.58, "at 17° from a": 0.61, "at 17° from the normal to the ab plane": 0.68}, "electron_density_of_states_mass_mₑ": 1.0, "effective_density_of_conduction_states_at_300_K_per_cm3": 2.6e+19, "distance_to_the_next_conduction_band_of_its_spin_eV": 0.01, "hole_mass_mₑ": "over 50", "hole_masses_by_direction_mₑ": {"at 19° from [10−1]": "over 50", "along b": "over 50", "at 11° from [101]": "over 50"}, "hole_density_of_states_mass_mₑ": 25, "effective_density_of_valence_states_at_300_K_per_cm3": 3.2e+21, "distance_to_the_next_valence_band_of_its_spin_eV": 1.48}, "ground_state": {"method": "r²SCAN+rVV10", "program": "our DFT code", "energy_above_hull_meV_per_atom": 0, "magnetic_order_without_the_4f_moments_of_Pm": "antiferromagnetic", "kind_of_order_is_decided_in_this_method": false}, "notes_on_the_results": {"notes": ["Holes: 2500 mₑ at 19° from [10−1], 3500 along b and 4400 at 11° from [101], with a harmonic mean of 3200. Their density-of-states mass, with all bands and valleys, is 25.2 mₑ. At the edge's own wavevector, the next band of its spin lies 1.48 eV lower. Among the states within 0.1 eV of the edge, that vertical distance is no smaller.", "The gap of these bands, 0.81 eV, is well under HSE06's, 2.73, so their edges may be other states than the real ones, or have other shapes.", "The conduction band may be cerium's 4f, which r²SCAN misplaces.", "The magnetic cell is twice as large as the crystal's primitive cell. That folds the bands, so the next band can be the same one, brought from another wavevector.", "The remaining notes are on the crystal's structure and ground state.", "The magnetic order is undecided, since the lowest states are too close to rank with confidence.", "The gap depends on the order: in r²SCAN+rVV10 and on the same k-points, another state, with a net moment of 1.0 μB per formula unit, has a gap that is 0.05 eV narrower.", "Beside the open 4f shell of trivalent Ce, the gap in r²SCAN+rVV10 usually opens at the 4f levels, and one of this size was typically a third of HSE06's in our tests."]}, "run_times": {"this_property": ["Our DFT code, r²SCAN+rVV10 single point with band energies, 5 runs (16 atoms, 75 k-points, spin-polarised): from 49 s (bands at 37 k-points) to 31 min (bands at 320 k-points) on 16 vCPUs, summing to 48 min.", "BoltzTraP2, band interpolation and Boltzmann transport (16 atoms, 14 bands, 478 irreducible k-points): 4 s on 4 vCPUs (AMD EPYC).", "Together these used 13 vCPU-hours."]}}